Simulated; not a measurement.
{"formula": "Ag2CdSnSe2S2", "space_group": "Fmm2", "property": "surface energy and band edges", "of": {"face": "(0 0 1)", "terminations": ["half a plane of Ag, with 2 S at 1.38 Å beneath it as cut", "half a plane of Ag, with 2 Se at 1.69 Å beneath it as cut"]}, "method": {"name": "r²SCAN+rVV10 on a slab", "program": "dft"}, "notes": ["The cut leaves half of one plane on each side, and a face that ends in a whole plane can have very different values.", "The cut breaks 5.9 Ag–S (2.51 Å) and 5.9 Ag–Se (2.65 Å) bonds per nm², for the two new faces together.", "The slab's two sides differ, so its energy and stress are their means, and any pair of numbers is in the order of the terminations.", "The slab is bare and stoichiometric. A learned potential (PET-OMat) chose its cut.", "The values leave out spin–orbit coupling.", "The remaining notes are on the crystal's structure and ground state.", "r²SCAN+rVV10 puts Cu's and Ag's filled d levels too high, so such a compound's gap is typically 0.6 to 1.1 eV too narrow, and can close."], "caution": "Some of these results are doubtful; see the notes after them.", "structure": {"cell": {"a": 8.147, "b": 8.372, "c": 12.096}, "sites": [["Ag", "8b", 0.25, 0.25, 0], ["Cd", "4a", 0, 0, 0.2307], ["Sn", "4a", 0, 0, 0.7364], ["Se", "8c", 0, 0.2445, 0.8604], ["S", "8d", 0.2376, 0, 0.6143]], "relaxed_in": "r²SCAN+rVV10", "starting_structure": "a calculated one from the Open Quantum Materials Database", "slab": {"atoms": 32, "thickness_A": 24.2, "surface_cell": {"a": 5.84, "b": 5.84, "gamma": 91.6}}}, "values": {"mean_surface_energy_J_per_m2": null, "ionisation_energy_eV": null, "electron_affinity_eV": null}, "ground_state": {"method": "r²SCAN+rVV10", "program": "dft", "energy_above_hull_meV_per_atom": 24, "magnetic_order": "none"}, "notes_on_the_results": {"notes": ["As cut, the slab seems to have an electric field inside, from a polar cut or from charge that passes between its sides, and it wasn't relaxed. Another termination of this face needn't have one. Such a field tilts a slab's levels, and makes its energy depend on its thickness. So its figures are unreliable, and none is given as a value."], "on_the_method": {"known_error": "None applies, since it gives no value."}}, "run_times": {"this_property": ["The learned potential PET-OMat, first guess at the structure, which DFT may not use (8 atoms): 12 s on 4 vCPUs (AMD EPYC).", "The learned potential PET-OMat, screening and relaxations of candidate slabs, 4 runs (at most 128 atoms): from 51 s (1 face) to 2.5 min (13 faces) on 16 vCPUs (Intel Xeon), summing to 5.4 min.", "r²SCAN+rVV10 single point, 29 runs: from 12 s (8 atoms, 160 k-points) to 11 min (96 atoms, 25 k-points, cell with vacuum) on 16 vCPUs (AMD EPYC), summing to 59 min.", "r²SCAN+rVV10 single point, 4 runs: from 24 s (8 atoms, 150 k-points) to 71 s (16 atoms, 80 k-points) on 4 vCPUs (AMD EPYC), summing to 2.8 min.", "r²SCAN+rVV10 relaxation in a fixed cell, 6 runs (cell with vacuum): from 58 s (32 atoms, 12 k-points, 6 steps) to 2.5 min (64 atoms, 8 k-points, 7 steps) on 16 vCPUs (AMD EPYC), summing to 10 min.", "r²SCAN+rVV10 single point with band energies, 3 runs (cell with vacuum): from 2.1 min (48 atoms, 16 k-points, bands at 16 k-points) to 4.2 min (64 atoms, 10 k-points, bands at 22 k-points) on 16 vCPUs (AMD EPYC), summing to 8.9 min.", "r²SCAN+rVV10 single point with band energies, 2 runs (8 atoms, bands at 1 k-point): 14 s (75 k-points) and 18 s (5×5×5 k-mesh) on 4 vCPUs (AMD EPYC).", "HSE06 single point with band energies (8 atoms, 75 k-points, bands at 1 k-point): 44 s on 16 vCPUs (AMD EPYC).", "HSE06 single point, 4 runs: from 48 s (8 atoms, 75 k-points) to 22 min (32 atoms, 6 k-points, cell with vacuum) on 16 vCPUs (AMD EPYC), summing to 57 min.", "Together these used 38 vCPU-hours.", "These runs were for 6 cuts of its faces together."]}}